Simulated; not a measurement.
{"formula": "Rb3NpO4(OH)2·H2O", "space_group": "P2_1/c", "property": "surface energy and band edges", "of": {"face": "(0 1 0)", "termination": "OH, with RbH at 0.27 Å beneath it as cut"}, "method": {"name": "r²SCAN on a slab, with HSE06 for the band edges that are marked so", "program": "dft", "known_error": "In our tests on ten faces, ionisation energies were on average 0.4 eV off in HSE06 and 0.8 in r²SCAN, and up to 1.1 and 1.7 too low (MgO), and seven faces' affinities 0.3 and 0.4 eV off on average, and up to 0.9 and 1.2; the surface energy is untested."}, "notes": ["The band edges are the crystal's own, and leave out the face's states in the gap.", "The slab is bare and stoichiometric. A learned potential (PET-OMat) chose its cut and starting positions, from which r²SCAN relaxed it, with its middle held. A reconstruction may have been missed.", "The remaining notes are on the crystal's structure and ground state.", "Where empty 5f levels set the gap, that in r²SCAN can be far narrower than a hybrid functional's, and we haven't tested it against measurement.", "With spin–orbit coupling a gap in r²SCAN is usually too narrow, so it needn't be nearer the real one than the gap without."], "caution": "The crystal's structure or ground state is in some doubt; see the notes after the results.", "structure": {"cell": {"a": 6.446, "b": 11.266, "c": 13.562, "beta": 116.89}, "sites": [["Rb", "4e", 0.0098, 0.2196, 0.2432], ["Rb", "4e", 0.2602, 0.6222, 0.0534], ["Rb", "4e", 0.4607, 0.54, 0.6324], ["Np", "4e", 0.3719, 0.2058, 0.592], ["O", "4e", 0.0482, 0.1652, 0.0098], ["O", "4e", 0.0591, 0.0197, 0.8615], ["O", "4e", 0.1991, 0.1096, 0.6418], ["O", "4e", 0.2593, 0.1162, 0.4588], ["O", "4e", 0.3131, 0.5739, 0.8244], ["O", "4e", 0.4578, 0.6967, 0.4581], ["O", "4e", 0.4904, 0.2089, 0.227], ["H", "4e", 0.0132, 0.1111, 0.0559], ["H", "4e", 0.0816, 0.5409, 0.7084], ["H", "4e", 0.0594, 0.0776, 0.9181], ["H", "4e", 0.2967, 0.513, 0.871]], "relaxed_in": "r²SCAN", "starting_structure": "a calculated one from the Materials Project", "slab": {"atoms": 120, "thickness_A": 22.5, "surface_cell": {"a": 6.45, "b": 12.1, "gamma": 91.5}}}, "values": {"surface_energy_J_per_m2": 0.22, "ionisation_energy_eV": 5.15, "electron_affinity_eV": 3.39, "ionisation_energy_hse06_eV": 6.07, "electron_affinity_hse06_eV": 2.39, "gap_at_face_eV": 1.65, "filled_surface_states_above_valence_top_eV": 0.11, "tensile_surface_stress_averaged_over_directions_N_per_m": 0.2, "outer_atoms_move_out_from_slab_middle_A": {"H": 0.22, "O": -0.24}}, "ground_state": {"method": "r²SCAN", "program": "dft", "energy_above_hull_meV_per_atom": 0, "magnetic_order": "none"}, "notes_on_the_results": {"notes": ["The band edges in HSE06 rest on its gap for the crystal, of 3.68 eV. Spin–orbit coupling, which is left out, may narrow this gap, as it does those of UO₃'s forms by 0.4 to 1.0 eV (Wei et al., 2025). Without it, HSE06's gaps for four of those are 0.3 to 1.3 eV wider than the measured ones.", "The cut breaks 18.0 Rb–O (2.97 to 3.34 Å) bonds per nm², besides 2.6 Rb–O (3.47 Å) contacts and 5.1 H···O (1.96 to 2.03 Å) hydrogen bonds, for the two new faces together.", "The values leave out spin–orbit coupling, which takes the crystal's gap from 1.76 to 1.46 eV, and can move both band edges.", "The remaining notes are on the crystal's structure and ground state.", "The ground state's band edges weren't searched for again with spin–orbit coupling, so its gap with that may be too wide."]}, "run_times": {"this_property": ["The learned potential PET-OMat, first guess at the structure, which DFT may not use (60 atoms): 17 s on 4 vCPUs (AMD EPYC).", "The learned potential PET-OMat, screening and relaxations of candidate slabs, 4 runs: from 3.2 min (at most 128 atoms, 1 face) to 18 min (at most 200 atoms, 4 faces) on 16 vCPUs, summing to 40 min.", "r²SCAN relaxation in a fixed cell, 6 runs (cell with vacuum): from 5.3 min (60 atoms, 6 k-points, 7 steps) to 49 min (180 atoms, 3 k-points, 6 steps) on 16 vCPUs (Intel Xeon), summing to 1.9 h.", "r²SCAN single point, 12 runs: from 18 s (60 atoms, 2 k-points, cell with vacuum) to 23 min (180 atoms, 8 k-points, cell with vacuum) on 16 vCPUs (Intel Xeon), summing to 44 min.", "r²SCAN single point with band energies, 5 runs: from 25 s (60 atoms, 8 k-points, bands at 1 k-point) to 24 min (180 atoms, 8 k-points, bands at 17 k-points, cell with vacuum) on 16 vCPUs (Intel Xeon), summing to 48 min.", "HSE06 single point with band energies (60 atoms, 8 k-points, bands at 1 k-point): 3.9 min on 32 vCPUs (Intel Xeon).", "HSE06 single point, 2 runs (60 atoms, cell with vacuum): 4.6 min (2 k-points) and 41 min (4 k-points) on 16 vCPUs (Intel Xeon).", "HSE06 single point (120 atoms, 2 k-points, cell with vacuum): 91 min on 32 vCPUs (Intel Xeon).", "Together these used 128 vCPU-hours.", "These runs were for 3 cuts of its faces together."]}}